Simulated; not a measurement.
{"formula": "ZnAl2O4", "space_group": "Fd-3m", "property": "band gap's change with temperature", "method": {"name": "the non-adiabatic theory of Allen, Heine and Cardona, with r²SCAN's electrons and harmonic phonons from displaced atoms in a supercell, and a learned potential's thermal expansion", "program": "VASP 6.6.1, with our DFT code for the Born charges, the electronic permittivity and the expansion's effect on the gap; UPET 0.3.1 for the learned potentials; phonopy 4.13.0 to test the phonons; and our own scripts for the force constants, the longest polar waves, Fröhlich's estimate and the expansion", "known_error": "In our tests on tetrahedral group IV, III–V and II–VI semiconductors, 12 slopes near 300 K were typically 12% off measurement, mostly too gentle, and 15 zero-point shifts 40% off (most against the values in Miglio et al., arXiv:2011.12765), mostly too large in size, but other crystals may err far more: in LiH the method missed nearly all of the gap's measured fall from 0 to 300 K."}, "notes": ["Each shift, and each change of the cell, is from the static crystal, whose atoms are at rest. A band edge's shift is positive upward in energy. The edges' wave vectors are the ground state's, and a real or warm crystal may order its valleys otherwise. Excitons, spin–orbit coupling and the phonons' anharmonicity are left out.", "The thermal expansion is by the quasi-harmonic approximation to first order, in the learned potential PET-OMAD, on a structure that the potential relaxed and DFT didn't. Its strains are put on the cell that is given, and DFT gives their effect on the gap.", "Such potentials' expansions are typically 10 to 20% off measurement, and sometimes far more.", "The phonons were calculated in one supercell, of 112 atoms and with one wave vector for its electrons, and interpolated to a mesh of 14×14×14, with a correction for longer polar waves.", "A broadening of the levels by 20 meV leaves the polar phonons' part of the slope unsure by about 20%, and usually too steep.", "Fröhlich's binding, αħω, is what the field of the polar phonons alone would give a carrier at its band edge, and is only for comparison. Its mass is the square of the mean of √m over directions and over the edge's bands, a polar phonon's energy from the edge.", "The gap at 300 K is the ground state's gap plus the shift, so it has that gap's error.", "The remaining notes are on the crystal's structure and ground state.", "The gap in r²SCAN is typically 20 to 30% too narrow, by our tests."], "structure": {"origin_choice": 2, "cell": {"a": 8.079}, "sites": [["Zn", "8a", 0.125, 0.125, 0.125], ["Al", "16d", 0.5, 0.5, 0.5], ["O", "32e", 0.2641, 0.2641, 0.2641]], "relaxed_in": "r²SCAN", "starting_structure": "a measured one from the Crystallography Open Database"}, "values": {"slope_at_300_K_meV_per_K": -0.52, "zero_point_shift_meV": -576, "shift_at_300_K_meV": -644, "change_from_0_to_300_K_meV": -68, "band_gap_at_300_K_in_r²SCAN_eV": 4.13, "by_vibrations_at_a_fixed_lattice": {"slope_at_300_K_meV_per_K": -0.38, "zero_point_shift_meV": -505, "shift_at_300_K_meV": -554}, "by_thermal_expansion": {"slope_at_300_K_meV_per_K": -0.14, "zero_point_shift_meV": -72, "shift_at_300_K_meV": -90}, "valence_edge_at_a_fixed_lattice": {"at": "Γ", "slope_at_300_K_meV_per_K": 0.19, "zero_point_shift_meV": 308, "shift_at_300_K_meV": 332}, "conduction_edge_at_a_fixed_lattice": {"at": "Γ", "slope_at_300_K_meV_per_K": -0.19, "zero_point_shift_meV": -197, "shift_at_300_K_meV": -222}, "frohlich_coupling": {"hole": 3.5, "electron": 1.5}, "frohlich_binding_meV": {"hole": 327, "electron": 135}, "frohlich_mass_m_e": {"hole": 2.2, "electron": 0.38}, "mean_electronic_permittivity": 3.2, "mean_static_permittivity": 8.6, "mean_polar_phonon_meV": 93, "mean_phonon_meV": 56, "rms_displacement_along_one_axis_pm": {"O": {"0 K": 4.8, "300 K": 6.1}, "Al": {"0 K": 4.1, "300 K": 5.6}, "Zn": {"0 K": 3.8, "300 K": 6.4}}, "volume_change_in_a_learned_potential_percent": {"0 K": 0.94, "300 K": 1.18}}, "measured": ["Measured: static permittivity 8.5 (ceramic, at 12.3 GHz).", "Measured: static permittivity 8.5 (spinel, ceramic, at microwave frequency).", "Measured: static permittivity 8.71 (spinel, microwave frequency, transparent SPS ceramic)."], "ground_state": {"method": "r²SCAN", "program": "our DFT code", "energy_above_hull_meV_per_atom": 0, "band_gap_eV": 4.77, "magnetic_order": "none"}, "notes_on_the_results": {"notes": ["A second learned potential, PET-MAD, gives its own expansion, likewise of a structure that it relaxed, which moves the gap by −73 meV at 0 K and −93 meV at 300 K, with a slope of −0.146 meV/K.", "Halving that mesh moves the shifts at 0 and 300 K by 25 and 22 meV, and the slope by 0.02 meV/K.", "In VASP's runs for the vibrations, the gap between the wave vectors of the ground state's edges is 4.78 eV before any shift."]}, "run_times": {"this_property": ["Our DFT code, r²SCAN single point, 8 runs (14 atoms): from 3 s to 7 s (both of those: 7×7×7 k-mesh) on 4 vCPUs, summing to 39 s.", "Our DFT code, r²SCAN DFPT permittivity and Born charges with their ground state (14 atoms, 4×4×4 k-mesh, 4×4×4 k-mesh for the field's response in a reduced basis): 84 s on 4 vCPUs (Intel Xeon).", "The learned potential PET-OMAD, relaxation, and quasi-harmonic phonons in supercells (14-atom unit cell): 60 s on 4 vCPUs (Intel Xeon).", "Our DFT code, r²SCAN single point with band energies, 7 runs (14 atoms, 4×4×4 k-mesh, bands at 22 k-points): 3 to 9 s each on 4 vCPUs, summing to 40 s.", "The learned potential PET-MAD, relaxation, and quasi-harmonic phonons in supercells (14-atom unit cell): 60 s on 4 vCPUs (Intel Xeon)."]}}